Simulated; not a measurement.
{"film": "amorphous In–Zn oxide (In:Zn = 1:1)", "defect": "an oxygen vacancy", "method": "Plane-wave PAW DFT in VASP 6.6.1, with the potentials In_d, Ga_d_GW, Zn, O and H, at 450 eV, in a periodic amorphous cell of about 72 metal atoms, made self-consistent at the one k-point (¼, ¼, ¼). Each run begins with a rough one in PBEsol, which in a charged cell gives a BRMIX warning, as it starts from neutral atoms. Every run is a single point at a structure that r²SCAN relaxed in our DFT code, in a cell that a learned potential had quenched. A defect's structure is a minimum from a search about one site. It needn't be the lowest there, nor its charge the stable one. The cell has one defect for about 100 O, and a uniform background cancels any charge. Its O are matched to the perfect film's by the least movement, which also names any vacant site, and a distance from the defect is from the nearest of that site and its H. r²SCAN and LAK are meta-GGAs, and HSE06 is a screened hybrid. A quadrupole coupling, as NMR sees it, is C_Q = eQV_zz/h, where V_zz is the largest principal value in size of the electric field gradient at the nucleus, with the atoms at rest and no spin. η is that tensor's asymmetry, from 0 to 1, and near 1 the sign of C_Q means little. Q is 2.85783 for ²H, −25.58 for ¹⁷O, 772 for ¹¹⁵In, 107 for ⁷¹Ga and 122 for ⁶⁷Zn, in mb (Pyykkö, Mol. Phys. 116, 1328, 2018), the last good to 8%. The cores are frozen, so their polarisation is left out. The atoms described are any H, any hydroxyl's O, the nearest metal to any H on metal and, where electrons are trapped, the nearby metal or pair of metals whose spheres gain most s electrons in r²SCAN. Beside an H, those must also match the metals that hold the electrons in our DFT code. If that leaves no O or no metal, the most changed one is added, which is that within 4 Å whose 1s level the defect moves most, up or down. In, Ga and Zn count as bonded to O within 2.65, 2.35 and 2.5 Å, and to H within 2.45, 2.2 and 2.25, and H to O within 1.3.", "film's_making": "The film is modelled by 7 cubic, periodic and stoichiometric cells of 162 atoms, with no surface and no hydrogen of their own. A learned potential cooled each from a melt, at 10 K/ps from 1,900 to 700 K, at no pressure. 5 more of this film's cells were dropped for beginning to crystallise. r²SCAN relaxed the cells to zero pressure, though a cube keeps a shear stress of about 1 GPa, and aged them: it put a vacancy (neutral, and +2) or a proton at each O, or a hydride beside each metal atom, relaxed, undid that and relaxed again, and kept any form that was over 0.04 eV lower with no O–O or metal–metal bond. A wider search can still find lower ones. A sputtered or ALD film isn't made so, and its structure may differ.", "known_errors": "Against PySCF's r²SCAN with all electrons in 11 small molecules, the gradients at In, Ga and Zn were on average 10 to 12% too small with the usual potentials, and 2 to 4% with semicore ones, which free the next s and p shells. With either they were about 4% too small at O, and 3% too large at H. In four cells of amorphous InGaZnO₄, semicore potentials raised In's by 10%, Ga's by 9% and Zn's by 4%. No value here is corrected for that. In five defects' cells with the usual potentials, a cutoff of 600 eV or four k-points moved an element's in r²SCAN by under 1% on average. No larger cell was tried, and no second code has repeated a film.", "lab_check": "Against seven measured couplings of Zn, Ga and O in crystalline oxides and hydroxides, r²SCAN's median miss was 20%, which misses our bar of 15%, LAK's 20% and HSE06's 18%. r²SCAN's were 20 to 26% too small at three Ga, 43% at the one Zn, and up to 17% too large at three O. With semicore potentials, which we tried afterwards, its median miss was 18%. We found none at In or H, or in a film.", "series": "Quadrupole couplings: oxygen vacancies in amorphous In–Zn oxide (In:Zn = 1:1)", "cell": {"name": "cell 5, site 127", "atoms_with_no_defect": "In36 Zn36 O90", "side_Å": 12.79, "film's_density_g/cm³": 6.32}, "charge": "0", "metals_about_the_vacant_site_in_the_perfect_film": "InZn2", "atoms_within_4_Å_of_the_defect_or_described_below,_by_their_numbers_in_this_cell,_xyz_in_Å": "the vacant site: 0.00 0.00 0.00; In 12: 0.52 0.47 0.99; Zn 51: -0.72 1.06 -1.21; Zn 55: 0.38 -1.33 -1.15; O 98: 0.53 -1.18 2.26; O 149: 2.12 -1.79 -0.14; O 151: -0.44 2.12 1.87; O 76: 2.49 1.18 0.90; O 110: -0.46 -2.92 -0.25; O 124: 0.66 2.70 -1.07; O 132: -2.48 -1.34 1.45; In 32: 1.01 -2.97 1.35; O 152: -0.67 1.26 -3.13; O 81: -2.40 2.20 -1.16; Zn 49: 3.43 -0.45 0.52; O 100: 0.58 -1.71 -3.02; Zn 40: 2.50 2.69 -0.27; In 3: -1.30 -1.52 3.21", "nuclei": [{"nucleus": "¹⁷O of atom 151", "is": "the most changed O within 4 Å", "neighbours_(and_how_many_O_each_metal_has)": "Zn at 1.95 Å (4 O), Zn at 1.96 Å (4 O), In at 2.10 Å (3 O), In at 2.51 Å (5 O)", "from_the_defect_Å": 2.86, "in_the_perfect_film": "Zn at 1.89 Å (4 O), Zn at 1.96 Å (5 O), In at 2.06 Å (5 O)", "moved_from_there_Å": 0.43, "in_the_perfect_film_in_r²SCAN": {"C_Q_MHz": -3.21, "η": 0.66}, "C_Q_MHz": {"r²SCAN": -2.36, "LAK": -2.2, "HSE06": -2.43}, "η": {"r²SCAN": 0.96, "LAK": 0.98, "HSE06": 0.99}}, {"nucleus": "¹¹⁵In of atom 12", "is": "a metal with a share of the trapped electrons", "neighbours": "O at 2.08, 2.09 and 2.10 Å; nearest metal Zn at 2.60 Å", "from_the_defect_Å": 1.22, "in_the_perfect_film": "O at 2.06, 2.09, 2.16, 2.17 and 2.31 Å; nearest metal Zn at 3.04 Å", "moved_from_there_Å": 0.87, "s_electrons_gained_in_r²SCAN": 0.1, "in_the_perfect_film_in_r²SCAN": {"C_Q_MHz": 143, "η": 0.94}, "C_Q_MHz": {"r²SCAN": 88, "LAK": 93, "HSE06": 95}, "η": {"r²SCAN": 0.45, "LAK": 0.66, "HSE06": 0.62}}, {"nucleus": "⁶⁷Zn of atom 51", "is": "a metal with a share of the trapped electrons", "neighbours": "O at 1.93, 2.03 and 2.15 Å; nearest metal In at 2.60 Å", "from_the_defect_Å": 1.76, "in_the_perfect_film": "O at 1.84, 1.98, 1.99 and 2.06 Å; nearest metal Zn at 2.80 Å", "moved_from_there_Å": 0.27, "s_electrons_gained_in_r²SCAN": 0.06, "in_the_perfect_film_in_r²SCAN": {"C_Q_MHz": -27.6, "η": 0.44}, "C_Q_MHz": {"r²SCAN": -20.2, "LAK": -21.1, "HSE06": -22.2}, "η": {"r²SCAN": 0.82, "LAK": 0.8, "HSE06": 0.77}}], "other_atoms_within_4_Å": {"columns": "the atom (and its neighbours), its distance from the defect in Å, C_Q in MHz in the perfect film in r²SCAN, the same here in r²SCAN, LAK and HSE06, and η here in r²SCAN", "rows": ["Zn 55 (3 O, was 4 O) 1.80 -23.3 -15.1 -15.1 -15.8 0.58", "O 98 (In3, was In3Zn) 2.60 3.52 4.56 4.30 4.77 0.34", "O 149 (InZn3) 2.77 2.40 1.37 1.33 1.46 0.54", "O 76 (InZn2, was In2Zn2) 2.90 4.54 3.59 3.25 3.81 0.45", "O 110 (In2Zn2) 2.97 -2.49 1.99 -1.89 2.07 0.92", "O 124 (InZn3) 2.98 -1.65 -1.14 -1.03 -1.27 0.56", "O 132 (In3) 3.17 6.26 5.40 5.02 5.68 0.37", "In 32 (5 O) 3.41 -81 -149 -147 -155 0.62", "O 152 (InZn3) 3.43 -2.66 -2.09 -1.98 -2.23 0.68", "O 81 (In3Zn) 3.46 2.86 -2.58 -2.45 -2.76 0.75", "Zn 49 (4 O) 3.50 -17.1 -8.6 -8.6 -9.0 0.73", "O 100 (InZn2) 3.52 4.41 4.00 3.57 4.25 0.50", "Zn 40 (4 O) 3.69 16.8 17.2 17.6 17.7 0.81", "In 3 (6 O) 3.78 99 145 143 151 0.76"]}, "run_times": ["r²SCAN ground state, with core levels and field gradients, in VASP, 2 runs (161 to 162 atoms): 509 to 1,143 s each on 16 vCPUs (AMD EPYC, Intel Xeon).", "LAK ground state, with core levels and field gradients, in VASP (161 atoms): 986 s on 16 vCPUs (AMD EPYC).", "HSE06 ground state, with core levels and field gradients, in VASP (161 atoms): 2,576 s on 16 vCPUs (AMD EPYC)."]}